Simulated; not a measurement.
{"formula": "K3NaU2Te6", "space_group": "C2/m", "property": "orbital make-up of the electronic states", "method": {"name": "r²SCAN+rVV10, with Löwdin's projections of the states", "program": "our DFT code", "known_error": "In our tests on 61 crystals, our DFT code and VASP agreed within 0.05 eV on a centre and 1 point on a share nine times in ten, but another choice of orbitals often changes a share by 10 to 60% of itself, and typically moves a centre by 0.1 eV, or by 0.3 for an early metal's d and 0.7 for a metal's p."}, "notes": ["Our DFT code projects the states on free atoms' orbitals, made orthogonal by Löwdin's method, and our own script averages over energy, so counts and shares are approximate.", "A shell's centre is the mean energy of the middle 80% of its filled states, over all its element's atoms, and its marks are the means around their 10% and 90% points. Its count includes its share of the bonds, so a formally empty shell has one too.", "Energies are from the Fermi level, and states are counted down to −12 eV, or −17 for K 3p, U 6d, Te 5s and Te 5p. A shell may have gaps between its marks, so its centre is a mean and needn't be a level. Weight in a distant band can pull a mark far out, and the centre too.", "In reality the 5f states of U are much changed by spin–orbit coupling and by correlation, which are left out, so their figures are only a rough guide.", "Densities of states are of both spins, and are converged to about 5%, except beside narrow peaks and in dips. Those at the Fermi level are averaged over about 0.1 eV, so beside a steep edge they take in its tail.", "The empty d shell of K isn't projected on, though those of Ca, Sr and Ba are. So the other atoms' figures take in part of that weight, and can read up to about a fifth higher than they would beside one of those three.", "The rest of the states lies in shells that aren't named, such as most elements' outer s, or in no orbital, as between the atoms. Most metals' empty p shells aren't projected on, so their neighbours' counts and shares take in part of that weight.", "The d shell of U is wide enough to take in part of the neighbours' states, so its weight in the filled states and at the Fermi level can be too high.", "These states are calculated without spin–orbit coupling, which would split Te 5p.", "The remaining notes are on the crystal's structure and ground state.", "A partly filled 5f shell has several states in r²SCAN, and a calculation can end in one that is up to 0.1 eV per atom above the lowest, with another gap and another ranking of the magnetic orders. In our tests, r²SCAN's volumes for metals with moments on uranium ran from 4% too small to 7% too large.", "DFT can miss strong correlation in the 5f bands of uranium, so the real states at the Fermi level may be quite different.", "The ground state's two gaps alone don't show whether spin–orbit coupling has inverted the bands.", "r²SCAN+rVV10 can give a metal moments that are too large, or that the real one lacks, and can choose the wrong order."], "caution": "The crystal's structure or ground state is in some doubt; see the notes after the results.", "structure": {"cell": {"a": 7.861, "b": 13.603, "c": 8.481, "beta": 107.91}, "sites": [["K", "2a", 0, 0, 0], ["K", "4g", 0, 0.3414, 0], ["Na", "2d", 0, 0.5, 0.5], ["U", "4h", 0, 0.1675, 0.5], ["Te", "4i", 0.2193, 0, 0.7103], ["Te", "8j", 0.2478, 0.3238, 0.7143]], "relaxed_in": "r²SCAN+rVV10", "starting_structure": "a calculated one from the Alexandria database"}, "values": {"filled_shells": {"K 3p": {"electrons_per_atom": 6.0, "centre_eV": -14.24, "lower_mark_eV": -14.3, "upper_mark_eV": -14.2}, "U 6d": {"electrons_per_atom": 2.4, "centre_eV": null, "lower_mark_eV": null, "upper_mark_eV": -1.6}, "U 5f": {"electrons_per_atom": 2.9, "centre_eV": -0.85, "lower_mark_eV": -1.8, "upper_mark_eV": -0.3}, "Te 5s": {"electrons_per_atom": 1.7, "centre_eV": -10.48, "lower_mark_eV": -10.9, "upper_mark_eV": -10.0}, "Te 5p": {"electrons_per_atom": 4.7, "centre_eV": -2.05, "lower_mark_eV": -3.2, "upper_mark_eV": -1.2}}, "states_at_the_fermi_level_per_eV_per_atom": 0.19, "mean_states_per_eV_per_atom_in_ranges_from_the_fermi_level": {"−1.5 to 0 eV": 0.71, "−0.3 to 0 eV": 0.23, "0 to 0.3 eV": 0.21, "0 to 1.5 eV": 0.56}, "shares_at_the_fermi_level_percent": {"U 5f": 75, "Te 5p": 17, "U 6d": 5, "Te 5s": 1, "the rest": 2}, "states_at_the_fermi_level_per_eV_per_atom_of_its_element": {"U 6d": 0.052, "U 5f": 0.86, "Te 5s": 0.004, "Te 5p": 0.065}}, "ground_state": {"method": "r²SCAN+rVV10", "program": "our DFT code", "energy_above_hull_meV_per_atom": 0, "magnetic_order": "ferromagnetic", "kind_of_order_is_decided_in_this_method": false}, "notes_on_the_results": {"notes": ["Part of U 6d lies far down, among the s bands, which pull its lower mark down to −10.5 eV, and can pull its centre too, which comes out at −3.36 eV, so neither is given as a value.", "Within 1.5 eV of the Fermi level the density of states, per eV and atom and averaged over about 0.1 eV, is highest (1.68) at the upper end of that range. Unaveraged, it is under 0.002, as in a gap or a very light band, from about −0.64 to −0.39 eV.", "The remaining notes are on the crystal's structure and ground state.", "The ground state's moments on uranium are the spins alone, without the orbital moments that spin–orbit coupling brings. The real moments on uranium, and their order, may be quite different, and in many such metals they vanish.", "The magnetic order is undecided, since an order that lay near or below parallel spins in rougher runs has no final run on this structure.", "The gap depends on the magnetic order: on the k-points of the final runs in r²SCAN+rVV10, an order with opposed spins at +11.5 meV per U has a gap of about 0.4 eV, where the given order has none.", "The ground state's bands, in r²SCAN+rVV10, touch or overlap only slightly, and that functional can close a real gap."]}, "run_times": {"this_property": ["Our DFT code, r²SCAN+rVV10 single point with density of states (24 atoms, 75 k-points, 360-point k-mesh for the density of states, spin-polarised): 34 min on 32 vCPUs (Intel Xeon)."]}}